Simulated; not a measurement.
{"formula": "Ho2SiO4Se", "space_group": "Pbcm", "property": "refractive index and optical absorption", "method": {"name": "r²SCAN by independent particles, moved to HSE06's gap, without excitons, local fields, phonons or spin–orbit coupling", "program": "our DFT code"}, "notes": ["The 4f electrons of Ho are held in the core, so every transition from or to them is missing, and the real crystal can absorb light below these onsets.", "The onsets share the error of HSE06's gap. In our tests on six semiconductors with 4f electrons in the core, HSE06's gap was narrower than the measured one, mostly an edge of absorption, by 0.35 eV on average and by up to 0.6.", "The remaining notes are on the crystal's structure and ground state.", "Ho is calculated as trivalent, with its 4f electrons held in the core, so their moment and levels are left out. Its PAW file is pslibrary's, regenerated with an added f projector that was set by agreement with VASP.", "The gap in r²SCAN is usually too narrow, but the 4f levels that are left out, above all Pr's and Tb's, can really lie inside a wide gap, and make the real one narrower still."], "structure": {"cell": {"a": 5.971, "b": 6.891, "c": 10.724}, "sites": [["Ho", "4c", 0.1079, 0.25, 0], ["Ho", "4d", 0.3684, 0.5283, 0.25], ["Si", "4c", 0.6125, 0.25, 0], ["O", "8e", 0.2236, 0.5682, 0.0319], ["O", "8e", 0.4451, 0.2407, 0.6208], ["Se", "4d", 0.0756, 0.8731, 0.25]], "relaxed_in": "r²SCAN", "starting_structure": "a calculated one from the Materials Project"}, "values": {"refractive_index_at_long_wavelengths": 2.16, "electronic_permittivity": 4.68, "refractive_index_at_589_nm": 2.24, "refractive_index_at_589_nm_by_polarisation": {"along a": 2.25, "along b": 2.25, "along c": 2.21}, "birefringence_at_long_wavelengths": 0.037, "birefringence_at_589_nm": 0.041, "abbe_number": 21, "onset_of_direct_absorption_at_1_per_μm_eV": 3.81, "onset_above_band_gap_eV": 0.09, "onset_of_direct_absorption_at_10_per_μm_eV": 3.95, "direct_absorption_at_589_nm_per_μm": 0, "efficiency_of_an_ideal_solar_cell_0.5_μm_thick_by_direct_absorption_percent": 0.2}, "ground_state": {"method": "r²SCAN", "program": "our DFT code", "energy_above_hull_meV_per_atom": 0, "magnetic_order_without_4f_moments": "none"}, "notes_on_the_results": {"notes": ["Every transition is moved up by 0.52 eV, which makes the least direct gap 3.72 eV, as in HSE06. That is also its band gap.", "The transition across r²SCAN's least direct gap, at Γ, is forbidden or nearly so: its Kane energy 2|p|²/m is under 0.01 eV. The first transition at that point whose mean Kane energy is 1 eV or more lies 0.09 eV higher.", "Some polarisation reaches 1 per μm at 3.79 eV, and at 4.21 eV all of them do, a spread of 0.41 eV. By axis, it is first reached at 3.92 eV along a, 3.79 eV along b and 4.21 eV along c.", "Up to 11 eV, the mean ε₂, smoothed, has peaks of 1.9 at 4.2 eV and 8.6 at 6.3 eV."], "on_the_method": {"known_error": "We have no test with 4f electrons held in the core, and in our tests on 54 other crystals with direct gaps over 1.2 eV, it missed the refractive index measured below the gap by 3% on average."}}, "run_times": {"this_property": ["Our DFT code, HSE06 single point with band energies (32 atoms, 18 k-points, bands at 7 k-points): 7.4 min on 16 vCPUs (AMD EPYC).", "Our DFT code, r²SCAN single point with independent-particle optics, 2 runs (32 atoms, 36 k-points): 42 s (1 k-point for the optics, 90 empty bands) and 22 min (135 empty bands) on 4 vCPUs (AMD EPYC).", "Together these used 3.5 vCPU-hours."]}}